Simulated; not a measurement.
{"material": "amorphous P₁₅Ge₅Te₄₅S₃₅", "nominal_atomic_percent": {"Ge": 5.0, "P": 15.0, "S": 35.0, "Te": 45.0}, "how_its_cells_were_made": "A learned potential (a NEP) cooled 6 melts of about 100 atoms (starting temperature 1200 K) at 0.7 K/ps, under 0.3 GPa, and another, PET-MAD, annealed them. VASP, in r²SCAN+rVV10 without spin, then relaxed each glass's atoms and volume at 0 K. The melts were cooled under a load, which was chosen to bring six trial glasses near their measured densities. So fast a quench leaves more disorder than a real glass has, and the composition may really crystallise or unmix.", "caution": "Some of these results are doubtful; see the notes after them.", "cell": "Number 3 of 6. One cell's values scatter about the glass's.", "atoms_in_the_cell": {"Ge": 5, "P": 14, "S": 34, "Te": 44}, "structure": {"method": "A learned potential's quench, last relaxed in r²SCAN+rVV10 by our DFT code.", "cubic_cell_side_angstrom": 14.324, "positions_angstrom": {"Ge": [[2.73, 11.49, 5.6], [2.32, 13.95, 3.35], [1.61, 6.39, 2.78], [3.79, 8.62, 1.34], [4.97, 14.12, 5.49]], "P": [[5.51, 11.27, 7.12], [1.32, 2.21, 1.7], [13.81, 0.89, 3.85], [4.89, 5.8, 2.71], [1.56, 5.94, 7.5], [2.29, 4.59, 14.21], [4.01, 10.78, 13.06], [0.81, 4.77, 5.69], [6.09, 8.36, 8.33], [7.08, 2.44, 5.36], [5.84, 10.87, 0.08], [4.65, 13.74, 13.09], [7.35, 4.27, 4.06], [2.46, 10.03, 8.6]], "S": [[1.42, 1.18, 4.71], [6.07, 4.08, 2.32], [4.55, 14.04, 3.29], [2.81, 9.2, 13.69], [4.72, 6.64, 0.78], [7.8, 0.85, 4.37], [2.96, 12.48, 13.69], [13.33, 4.57, 6.83], [8.12, 3.28, 6.86], [7.17, 9.94, 7.36], [2.35, 8.49, 3.01], [3.18, 13.41, 6.67], [12.37, 1.35, 5.29], [1.61, 11.86, 3.71], [4.61, 10.33, 5.39], [6.69, 12.83, 6.19], [3.33, 6.87, 6.78], [5.55, 7.01, 4.05], [1.03, 6.17, 0.59], [2.31, 4.26, 8.45], [1.29, 10.29, 6.82], [13.63, 2.51, 2.48], [0.08, 6.34, 4.39], [0.91, 2.94, 14.07], [4.06, 1.19, 13.98], [1.31, 8.58, 9.56], [6.19, 12.9, 0.28], [6.76, 6.81, 7.07], [4.53, 10.69, 11.19], [7.24, 9.73, 13.71], [5.11, 2.0, 6.04], [3.12, 4.82, 3.28], [1.4, 0.08, 1.34], [5.05, 10.34, 1.97]], "Te": [[5.4, 2.77, 10.42], [10.12, 0.06, 7.52], [7.7, 8.3, 10.34], [12.55, 6.6, 12.8], [6.72, 5.9, 11.31], [1.8, 12.1, 10.0], [13.0, 13.12, 12.07], [7.72, 0.99, 8.82], [10.21, 11.75, 7.14], [2.31, 4.89, 11.58], [10.16, 7.67, 7.52], [14.32, 1.27, 8.45], [13.27, 9.44, 9.56], [12.48, 9.0, 2.63], [10.47, 2.05, 10.31], [12.01, 13.04, 2.44], [8.16, 8.69, 3.55], [10.39, 5.41, 1.94], [12.89, 5.51, 10.13], [7.1, 13.08, 10.38], [9.25, 0.68, 13.92], [6.21, 2.24, 13.1], [12.73, 10.45, 12.87], [12.66, 2.84, 11.98], [10.42, 5.01, 9.12], [10.2, 7.88, 13.19], [9.88, 11.85, 1.04], [9.15, 3.18, 12.57], [4.92, 5.16, 7.52], [4.08, 6.93, 11.32], [13.8, 12.85, 8.7], [14.24, 9.94, 0.82], [12.12, 0.73, 14.0], [12.24, 11.13, 4.46], [9.26, 3.02, 2.95], [9.65, 12.77, 11.42], [8.51, 11.38, 3.38], [1.26, 1.48, 10.85], [12.66, 8.65, 6.93], [10.22, 10.59, 9.79], [10.13, 6.96, 4.63], [8.42, 6.03, 14.28], [3.79, 0.57, 9.96], [11.69, 3.71, 5.3]]}}, "density": {"method": "The volume that VASP's r²SCAN+rVV10 gave after the learned potential's quench.", "known_error": "It was about 4% under the measured density in 32 chalcogenide glasses and films.", "g_per_cm3": 4.24}, "thermal_conductivity": {"method": "Calculated by the harmonic theory of Allen and Feldman, in r²SCAN+rVV10 without spin, by our plane-wave PAW DFT code. That relaxed the cell's atoms again at its volume, to 0.003 eV/Å, and found its force constants by perturbation theory, at 300 eV and Γ. They were interpolated to 4×4×4 wavevectors. The long-ranged forces of the Born charges are left out in this cell, and the levels there are smeared by 0.05 eV. A mode's diffusivity sums its couplings to the others by the heat flux, and we gave that sum's delta function a Gaussian's standard deviation of 0.45 meV, which is four spacings of the lower half of the modes. The modes have Bose–Einstein statistics, and the structure is frozen at every temperature. Anharmonicity, the long free paths of sound waves, any electrons' heat and a film's interfaces are left out.", "known_error": "It usually reads low, and it failed its check on changes. For about 35 chalcogenide glasses and films at room temperature, it gave a median of about 0.75 of the measured value, and 0.6 to 1.15 for eight in ten. Most bulk selenides read about 0.7, as did Ge₂Sb₂Te₅, the best-measured film, while one laboratory's films and two Te-rich glasses mostly read high. It followed the changes among bulk Ge–Ga–Se glasses, but among like tellurides it did worse than assuming none. Other temperatures are unchecked, and many such glasses soften or crystallise below 600 K.", "at_300_k_w_per_m_k": 0.141, "along_x_y_and_z_at_300_k_w_per_m_k": [0.128, 0.158, 0.137], "by_temperature_w_per_m_k": {"100 K": 0.129, "150 K": 0.136, "200 K": 0.139, "250 K": 0.14, "300 K": 0.141, "400 K": 0.142, "500 K": 0.143, "600 K": 0.143}, "notes_on_the_results": {"cautions": ["Its response to a field was very uneven, or off by over 10% by the program's estimate, so it was run again without the field."]}}, "notes_on_the_results": {"caution": ["Some or all of this glass's cells have partly unmixed, into domains about as wide as a cell. So the values can depend on the cell's size, and needn't be a uniform glass's. "]}, "run_times": ["r²SCAN+rVV10 relaxation, perturbation theory with a field and Allen–Feldman sums in our DFT code (97 atoms): 744 s on 16 vCPUs (AMD EPYC).", "r²SCAN+rVV10 relaxation, perturbation theory and Allen–Feldman sums in our DFT code (97 atoms): 628 s on 16 vCPUs (AMD EPYC)."]}